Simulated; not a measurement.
{"formula": "NiPt2F8", "space_group": "C2/m", "property": "altermagnetism and spin splitting", "method": {"name": "r²SCAN+U (U = 2.4 eV on Ni)", "program": "dft", "known_error": "Its classing of a given order agreed with a second analysis for all 137 antiferromagnets in our tests, so it is as sure as the calculated order and structure."}, "notes": ["The values leave out spin–orbit coupling.", "The remaining notes are on the crystal's structure and ground state.", "The magnetic orders were compared without spin–orbit coupling, which is strong on Pt, and can change which is lowest.", "r²SCAN+U can choose the wrong magnetic order, or give one to a crystal that really has none."], "caution": "The crystal's structure or ground state is in some doubt; see the notes after the results.", "structure": {"cell": {"a": 8.979, "b": 6.615, "c": 4.713, "beta": 95.99}, "sites": [["Ni", "2a", 0, 0, 0], ["Pt", "4i", 0.374, 0, 0.7487], ["F", "4i", 0.1567, 0, 0.7387], ["F", "4i", 0.4033, 0, 0.2537], ["F", "8j", 0.1234, 0.2036, 0.242]], "relaxed_in": "r²SCAN+U (U = 2.4 eV on Ni)", "starting_structure": "a calculated one from the Alexandria database"}, "values": {"is_altermagnet": false, "largest_spin_moment_within_a_sphere_μB": 1.73}, "ground_state": {"method": "r²SCAN+U", "program": "dft", "energy_above_hull_meV_per_atom": 111, "magnetic_order": "antiferromagnetic"}, "notes_on_the_results": {"notes": ["In the calculated order, spins are opposed in all of the Ni–Ni pairs at 4.71 Å and in half at 5.58 Å. The real crystal's pattern can be another.", "It isn't an altermagnet, since a translation takes one spin's atoms to the other's, which makes the two spins' bands the same at every k-point. None of the orders that were searched is one.", "The remaining notes are on the crystal's structure and ground state.", "Started from a learned potential's guess instead, DFT relaxes the crystal into another form, with space group C2/m and 13.61 Å³ per atom, which is 103 meV per atom lower, and which the energy above the hull doesn't count.", "In its magnetic order, a distortion strains the crystal by up to 0.3%, which is averaged out in the structure that is given.", "The crystal has moments on Pt, which has no U, and in our tests on such compounds the gap in r²SCAN+U was typically a third of HSE06's."]}}